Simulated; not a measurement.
{"formula": "Sc3Pt2Zn9", "space_group": "Immm", "property": "relaxed structure and formation energy", "method": {"name": "r²SCAN", "program": "dft", "known_error": "On alloys and other crystals with few anions or none in our tests, it missed measured formation enthalpies by 0.05 eV per atom and volumes by 1.5% on average. Its competing phases and elements may have used any of our builds. Put on one zero, their energies agreed within 0.13 meV per atom in nine of ten, but about one magnetic run in fifty ended in another state."}, "notes": ["The values with spin–orbit coupling rest on a further run, with no atom moved. All the others leave it out.", "The hull is built from a list of measured and predicted phases of these elements, in the same method. Most of those were relaxed by a learned potential and then loosely by DFT, which in a few left the potential's cell as it was.", "In our tests the cohesive energies of 22 transition metals missed by 0.4 eV per atom on average, and a compound carries its elements' errors in proportion.", "The states at the Fermi level are averaged over about 0.1 eV.", "A label such as Sc1 counts that element's sites, in the structure's order.", "The formation energy is relative to hcp Sc (ferromagnetic in r²SCAN, unlike the real metal; the moments lower that metal by about 40 meV per Sc atom), fcc Pt and hcp Zn.", "Our list of phases has no other structure of this formula, so none was compared."], "values": {"formation_energy_eV_per_atom": -0.511, "energy_above_hull_meV_per_atom": 58, "cohesive_energy_eV_per_atom": 3.13, "band_gap_eV": 0.0, "states_at_fermi_level_per_eV_per_atom": 0.43, "unenhanced_sommerfeld_coefficient_mJ_per_K2_per_mol_of_atoms": 1.01, "density_g_per_cm3": 8.24, "volume_Å3_per_atom": 16.02, "magnetic_order": "none", "formation_energy_with_spin_orbit_eV_per_atom": -0.507, "band_gap_with_spin_orbit_eV": 0.0, "states_at_fermi_level_with_spin_orbit_per_eV_per_atom": 0.43, "dimensions_of_bonding": 3, "is_polar": false, "nearest_neighbours_Å": {"Zn–Zn": 2.4, "Pt–Zn": 2.59, "Sc–Zn": 2.89}, "neighbours": {"Sc1": "12 Zn (4 at 2.89 and 8 at 3.25 Å) and 4 Pt at 3.33 Å", "Sc2": "14 Zn at 2.92 to 3.26 Å and 2 Pt at 2.94 Å", "Pt": "8 Zn (2 at 2.59 and 6 at 2.67 Å) and 4 Sc (2 at 2.94 and 2 at 3.33 Å)", "Zn1": "4 Zn at 2.52 Å, 4 Pt at 2.67 Å and 4 Sc at 3.19 Å [cuboctahedron]", "Zn2": "4 Zn (2 at 2.45, 1 at 2.52 and 1 at 2.57 Å), 2 Pt at 2.67 Å and 4 Sc (1 at 2.89, 2 at 2.92 and 1 at 3.26 Å)", "Zn3": "4 Zn (1 at 2.40, 2 at 2.45 and 1 at 2.57 Å), 1 Pt at 2.59 Å and 5 Sc (2 at 2.95, 1 at 3.08 and 2 at 3.25 Å)"}, "shortest_distances_of_other_pairs_Å": {"Pt–Pt": 3.35, "Sc–Sc": 3.89}, "lowest_mixture_of_other_formulas": [{"formula": "ScPtZn", "space_group": "Cmcm", "share_of_atoms": 0.429, "formation_energy_eV_per_atom": -1.015, "structure_is_from": "the Materials Project"}, {"formula": "Sc2Zn17", "space_group": "R-3m", "share_of_atoms": 0.319, "formation_energy_eV_per_atom": -0.212, "structure_is_by_analogy": true}, {"formula": "Sc3Zn17", "space_group": "Im-3", "share_of_atoms": 0.252, "formation_energy_eV_per_atom": -0.263, "structure_is_from": "the Materials Project"}], "energy_above_that_mixture_meV_per_atom": 58}, "structure": {"cell": {"a": 4.166, "b": 8.547, "c": 12.597}, "sites": [["Sc", "2a", 0, 0, 0], ["Sc", "4i", 0, 0, 0.3086], ["Pt", "4h", 0, 0.196, 0.5], ["Zn", "2d", 0.5, 0, 0.5], ["Zn", "8l", 0, 0.2775, 0.1309], ["Zn", "8l", 0, 0.3596, 0.3268]], "relaxed_in": "r²SCAN", "before_relaxation": {"source": "a calculated one from the Alexandria database", "space_group": "Immm", "cell": {"a": 4.273, "b": 9.413, "c": 11.617}, "sites": [["Sc", "2a", 0, 0, 0], ["Sc", "4i", 0, 0, 0.296], ["Pt", "4h", 0, 0.1623, 0.5], ["Zn", "2d", 0.5, 0, 0.5], ["Zn", "8l", 0, 0.2749, 0.1381], ["Zn", "8l", 0, 0.3703, 0.3519]]}}, "notes_on_the_results": {"notes": ["DFT reaches this structure both by itself and after a learned potential has taken the relaxation's first steps. No distortion of lower symmetry was looked for, except any that an order of spins or orbitals brings, so the crystal may be unstable against one.", "No lower state came from starting with parallel or opposed spins."]}, "run_times": {"relaxation_and_ground_state": ["The learned potential PET-MAD, first guess at the structure, which DFT may not use (14 atoms): 12 s on 4 vCPUs (AMD EPYC).", "r²SCAN single point, 10 runs (14 atoms): from 16 s (135 k-points, light settings) to 47 s (135 k-points, spin-polarised, light settings) on 4 vCPUs (Intel Xeon), summing to 4.3 min.", "r²SCAN single point, 5 runs: from 10 s (14 atoms, 400 k-points) to 37 s (28 atoms, 72 k-points, spin-polarised, light settings) on 16 vCPUs (Intel Xeon), summing to 2.1 min.", "r²SCAN relaxation, 3 runs (14 atoms): from 10 s (80 k-points, 3 steps) to 29 s (189 k-points, 6 steps) on 16 vCPUs (Intel Xeon), summing to 50 s.", "r²SCAN single point with band energies (14 atoms, 288 k-points, bands at 193 k-points): 21 s on 16 vCPUs (Intel Xeon).", "r²SCAN single point with density of states (14 atoms, 128 k-points, 1,024-point k-mesh for the density of states): 17 s on 16 vCPUs (Intel Xeon).", "r²SCAN+SOC single point with density of states (14 atoms, 128 k-points, 1,024-point k-mesh for the density of states): 1.8 min on 16 vCPUs (Intel Xeon).", "Together these used 1.7 vCPU-hours."]}}